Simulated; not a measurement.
{"material": "amorphous Hf₀.₉Si₀.₁O₁.₄₅N₀.₃₆ on Si", "family": "amorphous insulators on silicon, germanium and other cubic channels", "design": {"channel": "Si", "host": "Hf", "guest": "Si", "share": 0.1, "nitrogen": 0.2}, "what": "one periodic stack of amorphous Hf₀.₉Si₀.₁O₁.₄₅N₀.₃₆ and Si(001), with two interfaces", "formula": "Hf37N18O71Si92", "method": "A stack is periodic, with two abrupt interfaces on Si(001), and has no native oxide, interlayer, hydrogen or fixed charge. The insulator has just enough extra anions to take the electrons of the faces' cut bonds. The insulator was melted and quenched between the faces by the learned potential PET-MAD, with every mass set to 25 u, under restraints that keep the channel whole, its back bonds free of anions, the anions apart and the film unpolarised. Then r²SCAN relaxed it for up to about eight steps at one k-point, with the channel's inner planes held, and lined up the two sides by the potentials at their atoms. The insulator's edges are medians over 6 cells of the glass alone, which PET-MAD quenched and r²SCAN relaxed. They are from PBE0 with 1/ε∞ of exact exchange, in one snapshot of PET-MAD's zero-point and 300 K vibrations. The channel's edges are HSE06's at r²SCAN's lattice, with the valence edge raised as spin–orbit coupling raises r²SCAN's. The code is our DFT code, but for the channel's lattice and spin–orbit shift and the glass's ε∞, which are VASP's.", "check_against_measurements": {"summary": "This method failed its check, against internal photoemission from one group on 12 channels and photoemission from seven groups on silicon. Between channels, a change in the insulator's conduction edge over the channel's valence edge was 0.68 eV off (root mean square), where 0.5 was allowed and predicting no change gives 0.70. A change of insulator was 0.69 eV off for electrons, against 0.64, and 0.87 for holes, against 0.92. Without silica, both were about twice as far off as predicting no change. Against internal photoemission, the conduction edges of insulators other than silica lay 0.5 eV too low on silicon, on average, and 0.5 eV too high on germanium. Barriers for holes were 0.7 eV too high on average, and Al₂O₃'s and HfO₂'s on silicon 0.9 to 2.3 eV too high. Nine of the alloy channels weren't compared, SiGe among them. The channel's gap, which the barrier for electrons subtracts, is unchecked, as are the density, the permittivity and the bonds.", "properties": {}}, "caveats": ["The potential feels no long-range field, and it sets where the ions near the interface end up, and so the interface's dipole. Melting eight pairs again in r²SCAN moved their mean barriers by up to 0.7 eV, and the standard errors leave that out.", "A stack has a gap if r²SCAN gives it over 0.3 eV at its one k-point. The others are averaged in, and the mean is unsound if they are the majority.", "By our own rule, a cell is partly crystallised if its cations' strongest Bragg peak is over half a perfect crystal's. Glassy ones have 0.15 to 0.4 of it, and some lie between.", "The hybrid's gaps of these glasses can miss those of real films by about 2 eV either way. Silica's is 9.9 eV against a measured 8.9 (Afanas'ev and Stesmans, 2000)."], "against_photoemission": "This very pair wasn't compared. In the check's Hf₀.₉Si₀.₁O₂ on Si, the insulator's conduction edge over the channel's valence edge is 0.25 eV below one group's measured value, and the barrier for holes is 0.63 eV above one group's measured value. Nitrogen moves the valence edge, and this design may miss by another amount.", "this_stack": {"electron_barrier_ev": 0.565, "hole_barrier_ev": 3.259, "r2scan_gap_at_one_k_point_ev": 0.732}, "mean_of_all_stacks": {"electron_barrier_ev": 1.272, "hole_barrier_ev": 2.552, "percent_with_a_gap": 80.0}, "partly_crystallised": false, "strongest_bragg_peak_of_the_cations": 0.35, "mean_atom_of_the_channel_faces": {"bonds_to_insulator_anions": 2.0, "bonds_to_insulator_cations": 0.0, "bonds_along_the_face": 0.0, "share_with_under_four_bonds": 0.0}, "largest_force_left_ev_angstrom": 0.075, "quench_ps": 13.8, "structure_from_learned_potential": {"lattice_angstrom": [[10.88, 0.0, 0.0], [0.0, 10.88, 0.0], [0.0, 0.0, 30.642]], "sites_fractional": [["Si", 0.9867, 0.966, 0.4443], ["Si", 0.2615, 0.2586, 0.4391], ["Si", 0.0256, 0.5016, 0.4345], ["Si", 0.2141, 0.7184, 0.4455], ["Si", 0.5124, 0.0227, 0.4444], ["Si", 0.7177, 0.232, 0.4508], ["Si", 0.469, 0.4593, 0.457], ["Si", 0.7967, 0.7423, 0.4495], ["Si", 0.1355, 0.3688, 0.3918], ["Si", 0.3792, 0.1232, 0.3958], ["Si", 0.1236, 0.8649, 0.3968], ["Si", 0.3748, 0.6149, 0.4077], ["Si", 0.6147, 0.3719, 0.4042], ["Si", 0.874, 0.1255, 0.407], ["Si", 0.6272, 0.8599, 0.4094], ["Si", 0.8782, 0.614, 0.3952], ["Si", 0.994, 0.244, 0.3561], ["Si", 0.2483, 0.997, 0.3547], ["Si", 0.9974, 0.7464, 0.3525], ["Si", 0.2585, 0.505, 0.3544], ["Si", 0.5011, 0.2529, 0.3541], ["Si", 0.7482, 0.9955, 0.3603], ["Si", 0.4987, 0.7453, 0.3607], ["Si", 0.7408, 0.4931, 0.3563], ["Si", 0.125, 0.125, 0.3107], ["Si", 0.375, 0.375, 0.3107], ["Si", 0.125, 0.625, 0.3107], ["Si", 0.375, 0.875, 0.3107], ["Si", 0.625, 0.125, 0.3107], ["Si", 0.875, 0.375, 0.3107], ["Si", 0.625, 0.625, 0.3107], ["Si", 0.875, 0.875, 0.3107], ["Si", 0.0, 0.0, 0.2663], ["Si", 0.25, 0.25, 0.2663], ["Si", 0.0, 0.5, 0.2663], ["Si", 0.25, 0.75, 0.2663], ["Si", 0.5, 0.0, 0.2663], ["Si", 0.75, 0.25, 0.2663], ["Si", 0.5, 0.5, 0.2663], ["Si", 0.75, 0.75, 0.2663], ["Si", 0.125, 0.375, 0.2219], ["Si", 0.375, 0.125, 0.2219], ["Si", 0.125, 0.875, 0.2219], ["Si", 0.375, 0.625, 0.2219], ["Si", 0.625, 0.375, 0.2219], ["Si", 0.875, 0.125, 0.2219], ["Si", 0.625, 0.875, 0.2219], ["Si", 0.875, 0.625, 0.2219], ["Si", 0.0, 0.25, 0.1775], ["Si", 0.25, 0.0, 0.1775], ["Si", 0.0, 0.75, 0.1775], ["Si", 0.25, 0.5, 0.1775], ["Si", 0.5, 0.25, 0.1775], ["Si", 0.75, 0.0, 0.1775], ["Si", 0.5, 0.75, 0.1775], ["Si", 0.75, 0.5, 0.1775], ["Si", 0.125, 0.125, 0.1331], ["Si", 0.375, 0.375, 0.1331], ["Si", 0.125, 0.625, 0.1331], ["Si", 0.375, 0.875, 0.1331], ["Si", 0.625, 0.125, 0.1331], ["Si", 0.875, 0.375, 0.1331], ["Si", 0.625, 0.625, 0.1331], ["Si", 0.875, 0.875, 0.1331], ["Si", 0.997, 0.9993, 0.0869], ["Si", 0.254, 0.2504, 0.0886], ["Si", 0.9994, 0.4988, 0.0899], ["Si", 0.2506, 0.7538, 0.0864], ["Si", 0.4983, 0.0016, 0.0866], ["Si", 0.7543, 0.248, 0.089], ["Si", 0.4898, 0.5088, 0.0893], ["Si", 0.7501, 0.7552, 0.0888], ["Si", 0.1281, 0.3775, 0.0464], ["Si", 0.3794, 0.1344, 0.0409], ["Si", 0.1199, 0.8745, 0.041], ["Si", 0.3819, 0.6398, 0.039], ["Si", 0.6195, 0.3779, 0.0521], ["Si", 0.8793, 0.1285, 0.0406], ["Si", 0.6297, 0.8796, 0.0422], ["Si", 0.8799, 0.6301, 0.0471], ["Si", 0.0318, 0.235, 0.9995], ["Si", 0.2307, 0.0232, 0.0012], ["Si", 0.0172, 0.7203, 0.9965], ["Si", 0.231, 0.522, 0.0031], ["Si", 0.5324, 0.2497, 0.999], ["Si", 0.7293, 0.0273, 0.9975], ["Si", 0.5426, 0.7396, 0.9916], ["Si", 0.7292, 0.5185, 0.012], ["N", 0.1006, 0.6189, 0.4642], ["O", 0.9915, 0.9663, 0.8126], ["N", 0.3439, 0.3612, 0.4694], ["Hf", 0.0825, 0.864, 0.6059], ["O", 0.5269, 0.2076, 0.8125], ["O", 0.4346, 0.739, 0.752], ["O", 0.1631, 0.6777, 0.7293], ["O", 0.1228, 0.5701, 0.6414], ["Hf", 0.3929, 0.1236, 0.8469], ["O", 0.5, 0.2673, 0.6681], ["O", 0.0446, 0.2729, 0.8701], ["O", 0.5639, 0.0003, 0.6211], ["Hf", 0.5921, 0.6413, 0.8664], ["O", 0.7535, 0.9744, 0.9479], ["Hf", 0.5409, 0.8816, 0.7223], ["O", 0.0635, 0.9799, 0.4895], ["O", 0.3026, 0.4962, 0.5852], ["O", 0.1259, 0.6198, 0.9864], ["N", 0.6843, 0.5094, 0.5963], ["O", 0.0413, 0.475, 0.8095], ["O", 0.9189, 0.6738, 0.7486], ["N", 0.3781, 0.928, 0.6896], ["O", 0.0318, 0.7435, 0.5618], ["O", 0.6945, 0.7982, 0.7684], ["O", 0.3277, 0.2696, 0.8776], ["Hf", 0.3642, 0.8363, 0.8059], ["O", 0.9951, 0.2967, 0.9535], ["Hf", 0.3179, 0.6291, 0.6317], ["O", 0.5778, 0.4198, 0.8656], ["O", 0.2297, 0.1704, 0.8147], ["O", 0.4869, 0.9668, 0.7853], ["Hf", 0.1161, 0.0585, 0.7808], ["O", 0.0561, 0.4598, 0.5504], ["O", 0.2875, 0.9589, 0.9577], ["O", 0.259, 0.7955, 0.4886], ["O", 0.7466, 0.7785, 0.8697], ["N", 0.863, 0.1808, 0.69], ["Hf", 0.1897, 0.8599, 0.7036], ["Hf", 0.6507, 0.6689, 0.6292], ["N", 0.233, 0.7995, 0.6368], ["Hf", 0.7312, 0.6288, 0.7481], ["O", 0.9732, 0.4165, 0.4753], ["O", 0.8272, 0.6622, 0.4943], ["Hf", 0.1428, 0.4032, 0.6093], ["O", 0.9592, 0.4874, 0.9007], ["O", 0.2228, 0.4824, 0.8736], ["O", 0.6697, 0.8415, 0.6745], ["Hf", 0.1565, 0.3214, 0.7215], ["O", 0.6339, 0.6182, 0.9888], ["Hf", 0.6458, 0.0842, 0.7811], ["O", 0.1302, 0.1269, 0.9861], ["N", 0.5823, 0.0724, 0.7157], ["Hf", 0.1643, 0.3467, 0.8324], ["O", 0.9701, 0.3397, 0.6211], ["Hf", 0.3464, 0.5728, 0.754], ["O", 0.7365, 0.2988, 0.4978], ["O", 0.6358, 0.589, 0.8074], ["Hf", 0.3965, 0.1233, 0.6913], ["Hf", 0.6216, 0.3868, 0.8017], ["O", 0.7143, 0.9939, 0.8374], ["O", 0.9492, 0.7415, 0.949], ["Hf", 0.3924, 0.4051, 0.9132], ["O", 0.7106, 0.3626, 0.6899], ["Hf", 0.8977, 0.9936, 0.697], ["O", 0.94, 0.1832, 0.5422], ["Hf", 0.8057, 0.4216, 0.6361], ["O", 0.2486, 0.7329, 0.8985], ["Hf", 0.9032, 0.1678, 0.6049], ["O", 0.4211, 0.5781, 0.8845], ["O", 0.1747, 0.1878, 0.4762], ["Hf", 0.8332, 0.8737, 0.8108], ["Hf", 0.3682, 0.8719, 0.911], ["O", 0.837, 0.5991, 0.6619], ["Hf", 0.6788, 0.1748, 0.6629], ["O", 0.495, 0.0283, 0.8933], ["O", 0.4906, 0.7954, 0.8538], ["O", 0.3169, 0.1029, 0.6317], ["O", 0.0736, 0.0636, 0.6137], ["O", 0.8776, 0.8677, 0.4552], ["Hf", 0.0584, 0.2889, 0.516], ["N", 0.5313, 0.8003, 0.9391], ["O", 0.7254, 0.5706, 0.9049], ["Hf", 0.3711, 0.3773, 0.5374], ["O", 0.816, 0.2878, 0.8949], ["O", 0.4164, 0.0041, 0.4846], ["Hf", 0.8919, 0.6541, 0.897], ["O", 0.4955, 0.2768, 0.5635], ["N", 0.2491, 0.9713, 0.5685], ["N", 0.0061, 0.826, 0.6685], ["O", 0.62, 0.119, 0.4595], ["O", 0.74, 0.2425, 0.782], ["Hf", 0.5301, 0.4349, 0.6944], ["Hf", 0.6455, 0.369, 0.5489], ["Si", 0.2116, 0.1121, 0.5932], ["O", 0.2869, 0.4499, 0.9613], ["O", 0.2223, 0.9045, 0.7687], ["N", 0.8055, 0.019, 0.6349], ["O", 0.3707, 0.5419, 0.6872], ["Hf", 0.8727, 0.3097, 0.7393], ["O", 0.7841, 0.4305, 0.974], ["Hf", 0.0019, 0.6398, 0.6852], ["O", 0.9563, 0.7207, 0.8372], ["Si", 0.6905, 0.9201, 0.627], ["O", 0.7765, 0.4578, 0.7669], ["N", 0.5186, 0.4738, 0.5103], ["Si", 0.2809, 0.6195, 0.867], ["Hf", 0.2437, 0.9697, 0.5022], ["O", 0.302, 0.9565, 0.8527], ["O", 0.9981, 0.4302, 0.711], ["O", 0.2374, 0.4221, 0.7665], ["N", 0.5263, 0.3275, 0.95], ["Hf", 0.6889, 0.3888, 0.9215], ["O", 0.8114, 0.9911, 0.755], ["N", 0.199, 0.2518, 0.5669], ["Hf", 0.0654, 0.6389, 0.7925], ["O", 0.2172, 0.3286, 0.6621], ["O", 0.2625, 0.1674, 0.7303], ["Hf", 0.6469, 0.9218, 0.9002], ["O", 0.6301, 0.1377, 0.9889], ["Si", 0.9551, 0.3374, 0.9052], ["Hf", 0.3901, 0.9062, 0.6196], ["O", 0.0753, 0.0101, 0.7169], ["N", 0.4913, 0.4415, 0.757], ["O", 0.0329, 0.2326, 0.7648], ["N", 0.4701, 0.729, 0.6182], ["N", 0.7375, 0.2606, 0.6052], ["O", 0.6193, 0.6037, 0.6952], ["N", 0.2628, 0.6584, 0.813], ["Hf", 0.9917, 0.6144, 0.5192], ["O", 0.7203, 0.8073, 0.5947]]}, "structure_after_r2scan": {"lattice_angstrom": [[10.88, 0.0, 0.0], [0.0, 10.88, 0.0], [0.0, 0.0, 30.642]], "sites_fractional": [["Si", 0.9845, 0.965, 0.4437], ["Si", 0.2668, 0.2562, 0.4379], ["Si", 0.0275, 0.5035, 0.4328], ["Si", 0.2147, 0.7219, 0.444], ["Si", 0.5157, 0.0225, 0.4438], ["Si", 0.7192, 0.231, 0.4496], ["Si", 0.4701, 0.4604, 0.455], ["Si", 0.7961, 0.7428, 0.4485], ["Si", 0.137, 0.3659, 0.3919], ["Si", 0.3825, 0.1211, 0.3951], ["Si", 0.122, 0.8658, 0.3962], ["Si", 0.3758, 0.6165, 0.4076], ["Si", 0.616, 0.3714, 0.4039], ["Si", 0.8753, 0.1255, 0.407], ["Si", 0.6271, 0.8591, 0.4092], ["Si", 0.8781, 0.6144, 0.3948], ["Si", 0.9937, 0.2439, 0.3556], ["Si", 0.2483, 0.997, 0.3544], ["Si", 0.9972, 0.7458, 0.3519], ["Si", 0.2587, 0.5047, 0.3545], ["Si", 0.5018, 0.2532, 0.3536], ["Si", 0.7483, 0.9952, 0.3602], ["Si", 0.4988, 0.7461, 0.3598], ["Si", 0.7413, 0.4932, 0.3557], ["Si", 0.125, 0.125, 0.3107], ["Si", 0.375, 0.375, 0.3107], ["Si", 0.125, 0.625, 0.3107], ["Si", 0.375, 0.875, 0.3107], ["Si", 0.625, 0.125, 0.3107], ["Si", 0.875, 0.375, 0.3107], ["Si", 0.625, 0.625, 0.3107], ["Si", 0.875, 0.875, 0.3107], ["Si", 0.0, 0.0, 0.2663], ["Si", 0.25, 0.25, 0.2663], ["Si", 0.0, 0.5, 0.2663], ["Si", 0.25, 0.75, 0.2663], ["Si", 0.5, 0.0, 0.2663], ["Si", 0.75, 0.25, 0.2663], ["Si", 0.5, 0.5, 0.2663], ["Si", 0.75, 0.75, 0.2663], ["Si", 0.125, 0.375, 0.2219], ["Si", 0.375, 0.125, 0.2219], ["Si", 0.125, 0.875, 0.2219], ["Si", 0.375, 0.625, 0.2219], ["Si", 0.625, 0.375, 0.2219], ["Si", 0.875, 0.125, 0.2219], ["Si", 0.625, 0.875, 0.2219], ["Si", 0.875, 0.625, 0.2219], ["Si", 0.0, 0.25, 0.1775], ["Si", 0.25, 0.0, 0.1775], ["Si", 0.0, 0.75, 0.1775], ["Si", 0.25, 0.5, 0.1775], ["Si", 0.5, 0.25, 0.1775], ["Si", 0.75, 0.0, 0.1775], ["Si", 0.5, 0.75, 0.1775], ["Si", 0.75, 0.5, 0.1775], ["Si", 0.125, 0.125, 0.1331], ["Si", 0.375, 0.375, 0.1331], ["Si", 0.125, 0.625, 0.1331], ["Si", 0.375, 0.875, 0.1331], ["Si", 0.625, 0.125, 0.1331], ["Si", 0.875, 0.375, 0.1331], ["Si", 0.625, 0.625, 0.1331], ["Si", 0.875, 0.875, 0.1331], ["Si", 0.9969, 0.9998, 0.0869], ["Si", 0.2534, 0.2503, 0.0885], ["Si", 0.9995, 0.4986, 0.0897], ["Si", 0.2497, 0.7539, 0.0862], ["Si", 0.4978, 0.0021, 0.0867], ["Si", 0.7532, 0.2495, 0.0891], ["Si", 0.4898, 0.5093, 0.0894], ["Si", 0.75, 0.755, 0.0887], ["Si", 0.1284, 0.3777, 0.0458], ["Si", 0.3784, 0.1335, 0.0405], ["Si", 0.1186, 0.8744, 0.0405], ["Si", 0.3814, 0.6399, 0.0387], ["Si", 0.6185, 0.3792, 0.0518], ["Si", 0.8796, 0.1311, 0.0405], ["Si", 0.6287, 0.8803, 0.0421], ["Si", 0.8784, 0.6288, 0.0467], ["Si", 0.033, 0.2355, 0.9992], ["Si", 0.2295, 0.0224, 0.0008], ["Si", 0.0161, 0.7188, 0.9968], ["Si", 0.2311, 0.5228, 0.0029], ["Si", 0.5302, 0.2504, 0.9995], ["Si", 0.7281, 0.03, 0.9987], ["Si", 0.541, 0.7413, 0.9913], ["Si", 0.7272, 0.5196, 0.0111], ["N", 0.102, 0.6212, 0.4627], ["O", 0.9936, 0.9675, 0.811], ["N", 0.3457, 0.3618, 0.4678], ["Hf", 0.0847, 0.8626, 0.6015], ["O", 0.5167, 0.2007, 0.8101], ["O", 0.4342, 0.7385, 0.7468], ["O", 0.1624, 0.681, 0.7267], ["O", 0.1313, 0.5638, 0.6418], ["Hf", 0.3868, 0.1282, 0.8483], ["O", 0.5017, 0.272, 0.6656], ["O", 0.0423, 0.2761, 0.8685], ["O", 0.5679, 0.9976, 0.6207], ["Hf", 0.5905, 0.6496, 0.8667], ["O", 0.7515, 0.9771, 0.9486], ["Hf", 0.5302, 0.8868, 0.7147], ["O", 0.0616, 0.9803, 0.4888], ["O", 0.3069, 0.4947, 0.5839], ["O", 0.1252, 0.6197, 0.986], ["N", 0.6763, 0.5027, 0.5981], ["O", 0.0432, 0.4772, 0.8066], ["O", 0.9206, 0.6568, 0.7443], ["N", 0.3706, 0.9372, 0.6857], ["O", 0.0367, 0.7362, 0.5601], ["O", 0.7164, 0.7842, 0.7759], ["O", 0.3181, 0.2701, 0.8787], ["Hf", 0.3667, 0.8361, 0.8027], ["O", 0.9969, 0.2979, 0.9529], ["Hf", 0.3217, 0.6296, 0.6289], ["O", 0.5689, 0.4061, 0.8659], ["O", 0.2289, 0.1737, 0.8127], ["O", 0.4974, 0.9504, 0.7787], ["Hf", 0.1168, 0.0587, 0.7784], ["O", 0.0582, 0.4561, 0.5499], ["O", 0.2834, 0.9583, 0.9564], ["O", 0.2608, 0.7997, 0.4869], ["O", 0.746, 0.7833, 0.8728], ["N", 0.8488, 0.1691, 0.693], ["Hf", 0.1852, 0.8607, 0.7007], ["Hf", 0.6585, 0.6666, 0.6279], ["N", 0.2356, 0.7998, 0.6333], ["Hf", 0.7306, 0.622, 0.7514], ["O", 0.9726, 0.424, 0.4753], ["O", 0.8271, 0.6617, 0.4935], ["Hf", 0.1465, 0.3998, 0.6075], ["O", 0.9572, 0.4872, 0.8996], ["O", 0.2232, 0.484, 0.8705], ["O", 0.6891, 0.8516, 0.675], ["Hf", 0.149, 0.3206, 0.7189], ["O", 0.6342, 0.6211, 0.9873], ["Hf", 0.6414, 0.0796, 0.7786], ["O", 0.131, 0.1277, 0.9851], ["N", 0.5732, 0.0769, 0.7126], ["Hf", 0.1624, 0.3467, 0.831], ["O", 0.9751, 0.3309, 0.6202], ["Hf", 0.3481, 0.5711, 0.7511], ["O", 0.7402, 0.2996, 0.4966], ["O", 0.6245, 0.5829, 0.8088], ["Hf", 0.3877, 0.1341, 0.6875], ["Hf", 0.6143, 0.3817, 0.8021], ["O", 0.7069, 0.9983, 0.8383], ["O", 0.9476, 0.738, 0.9488], ["Hf", 0.3915, 0.4063, 0.9124], ["O", 0.7159, 0.3637, 0.6885], ["Hf", 0.8844, 0.9825, 0.6961], ["O", 0.9439, 0.1839, 0.5375], ["Hf", 0.8108, 0.4178, 0.635], ["O", 0.2472, 0.7344, 0.8949], ["Hf", 0.9058, 0.1655, 0.5994], ["O", 0.4219, 0.5798, 0.8828], ["O", 0.1833, 0.1813, 0.4757], ["Hf", 0.8318, 0.8793, 0.8146], ["Hf", 0.3643, 0.8742, 0.9092], ["O", 0.8464, 0.6002, 0.6519], ["Hf", 0.6776, 0.1712, 0.6602], ["O", 0.4887, 0.0313, 0.894], ["O", 0.4893, 0.8009, 0.8522], ["O", 0.3215, 0.1046, 0.6268], ["O", 0.0763, 0.0653, 0.6114], ["O", 0.8741, 0.8694, 0.456], ["Hf", 0.0625, 0.2898, 0.5119], ["N", 0.5274, 0.801, 0.938], ["O", 0.7231, 0.5664, 0.902], ["Hf", 0.3749, 0.3765, 0.5354], ["O", 0.8154, 0.2851, 0.8953], ["O", 0.4195, 0.0041, 0.484], ["Hf", 0.8894, 0.6531, 0.8967], ["O", 0.4978, 0.2742, 0.5614], ["N", 0.2479, 0.97, 0.5656], ["N", 0.0094, 0.8231, 0.6649], ["O", 0.6217, 0.1191, 0.4603], ["O", 0.7318, 0.2393, 0.7814], ["Hf", 0.5359, 0.4384, 0.6913], ["Hf", 0.6459, 0.368, 0.5471], ["Si", 0.2125, 0.1114, 0.5896], ["O", 0.286, 0.4551, 0.9597], ["O", 0.2261, 0.9078, 0.7653], ["N", 0.8107, 0.0204, 0.6308], ["O", 0.3763, 0.5432, 0.6842], ["Hf", 0.8662, 0.3049, 0.7393], ["O", 0.7799, 0.4316, 0.9724], ["Hf", 0.0025, 0.6378, 0.6817], ["O", 0.9533, 0.718, 0.836], ["Si", 0.697, 0.9195, 0.6246], ["O", 0.7753, 0.4527, 0.7708], ["N", 0.5211, 0.4724, 0.5092], ["Si", 0.2823, 0.6201, 0.8643], ["Hf", 0.2438, 0.9747, 0.499], ["O", 0.303, 0.9577, 0.8491], ["O", 0.9876, 0.4207, 0.7062], ["O", 0.2357, 0.4216, 0.762], ["N", 0.5221, 0.3283, 0.9504], ["Hf", 0.6861, 0.3853, 0.9206], ["O", 0.8011, 0.9861, 0.7558], ["N", 0.2013, 0.2515, 0.5641], ["Hf", 0.063, 0.6413, 0.7903], ["O", 0.2213, 0.3205, 0.6606], ["O", 0.2515, 0.1627, 0.7279], ["Hf", 0.6434, 0.9281, 0.9014], ["O", 0.6294, 0.1402, 0.9885], ["Si", 0.9538, 0.3371, 0.9049], ["Hf", 0.3896, 0.9083, 0.6161], ["O", 0.0614, 0.0023, 0.7167], ["N", 0.4937, 0.4407, 0.754], ["O", 0.0287, 0.2318, 0.7632], ["N", 0.4764, 0.7343, 0.6213], ["N", 0.7423, 0.2605, 0.6033], ["O", 0.6322, 0.6067, 0.6948], ["N", 0.2676, 0.6582, 0.81], ["Hf", 0.9918, 0.6091, 0.5165], ["O", 0.722, 0.8058, 0.5925]]}, "definitions": "The barrier for holes is the channel's valence edge less the insulator's, and that for electrons is the insulator's conduction edge less the channel's. By our own rule, the glass's valence edge passes over one filled level for every 20 anions, which in oxides usually puts it 0.2 to 0.7 eV under the highest, and with nitrogen can put it further. Its conduction edge passes over up to as many empty levels that are spread over fewer than ten atoms.", "run_times": ["r²SCAN and HSE06 on the channel's crystal in our DFT code (8 atoms): 26 s on 16 vCPUs (Intel Xeon).", "melt, quench and vibrations of the glass with PET-MAD, 6 runs (107 atoms): 871 to 2,624 s each on 4 vCPUs (AMD EPYC, Intel Xeon).", "r²SCAN relaxation of the glass in our DFT code, 6 runs (107 atoms): 244 to 1,054 s each on 16 vCPUs (AMD EPYC, Intel Xeon).", "levels of the glass in our DFT code, once with HSE06 and twice with dielectric-dependent PBE0, 6 runs (107 atoms): 476 to 722 s each on 16 vCPUs (AMD EPYC, Intel Xeon).", "melt and quench of the insulator on the channel with PET-MAD, 10 runs (218 atoms): 851 to 2,001 s each on 16 vCPUs (AMD EPYC, Intel Xeon).", "r²SCAN relaxation of the stack in our DFT code, 10 runs (218 atoms): 180 to 528 s each on 16 vCPUs (AMD EPYC, Intel Xeon)."]}